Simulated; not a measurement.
{"formula": "RbIrHCl6", "space_group": "Pm", "property": "altermagnetism and spin splitting", "method": {"name": "r²SCAN+rVV10", "program": "dft", "known_error": "Its classing of a given order agreed with a second analysis for all 137 antiferromagnets in our tests, so it is as sure as the calculated order and structure."}, "notes": ["In the calculated order, spins are opposed in all of the Ir–Ir pairs at 6.04 Å and in none at 6.09 Å. The real crystal's pattern can be another.", "The values leave out spin–orbit coupling.", "The remaining notes are on the crystal's structure and ground state.", "The ground state's two gaps alone don't show whether spin–orbit coupling has inverted the bands.", "Without a U, the gap in r²SCAN+rVV10 of a compound with moments on an open d shell can be several times too narrow.", "The magnetic orders were compared without spin–orbit coupling, which is strong on Ir, and can change which is lowest.", "r²SCAN+rVV10 can choose the wrong magnetic order, or give one to a crystal that really has none."], "values": {"is_altermagnet": false, "largest_spin_moment_within_a_sphere_μB": 0.49}, "structure": {"cell": {"a": 6.043, "b": 6.723, "c": 6.089, "beta": 112.25}, "sites": [["Rb", "1a", 0, 0, 0], ["Ir", "1b", 0.2522, 0.5, 0.7487], ["H", "1b", 0.7212, 0.5, 0.7165], ["Cl", "1b", 0.0051, 0.5, 0.9652], ["Cl", "1b", 0.4994, 0.5, 0.5271], ["Cl", "2c", 0.0145, 0.2551, 0.5058], ["Cl", "2c", 0.4875, 0.2557, 0.9952]], "relaxed_in": "r²SCAN+rVV10", "starting_structure": "a calculated one from the Alexandria database"}, "ground_state": {"method": "r²SCAN+rVV10", "program": "dft", "energy_above_hull_meV_per_atom": 47, "magnetic_order": "antiferromagnetic"}, "notes_on_the_results": {"notes": ["It isn't an altermagnet, since a translation takes one spin's atoms to the other's, which makes the two spins' bands the same at every k-point. None of the orders that were searched is one.", "The remaining notes are on the crystal's structure and ground state.", "The crystal's relaxation began in space group P1 with 9 atoms in the primitive cell, and ended within 0.03 Å of the higher symmetry of space group Pm."]}}